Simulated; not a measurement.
{"formula": "SrVO3", "space_group": "I4/mcm", "property": "orbital make-up of the electronic states", "method": {"name": "r²SCAN+U (U = 1 eV on V), with Löwdin's projections of the states", "program": "our DFT code", "known_error": "In our tests on eleven compounds of Cr to Ni, VASP's U, which acts on other orbitals than our DFT code's, gave the d states 1 to 9 points more of the valence edge, in one made the lowest empty state another band's, and moved the d states' centre up by up to 0.4 eV and the anion's p down by up to 0.6 in the five where those were compared, while another choice of orbitals often changes a share by 10 to 60% of itself."}, "notes": ["Our DFT code projects the states on free atoms' orbitals, made orthogonal by Löwdin's method, and our own script averages over energy, so counts and shares are approximate.", "A shell's centre is the mean energy of the middle 80% of its filled states, over all its element's atoms, and its marks are the means around their 10% and 90% points. Its count includes its share of the bonds, so a formally empty shell has one too.", "What a shell has below the lowest energy that is counted, as in the 2s bands of N, O and F, is left out, so its count can be short.", "Energies are from the valence-band top, and states are counted down to −12 eV. A shell may have gaps between its marks, so its centre is a mean and needn't be a level. Weight in a distant band can pull a mark far out, and the centre too.", "The U lowers the filled states of the shell that it acts on and raises the empty ones, so these figures depend on its size.", "The shares of the highest filled and the lowest empty state are means over any states that are degenerate with them. Those within 0.3 eV can differ, since a flatter band nearby can outweigh that state.", "The rest of the states lies in shells that aren't named, such as most elements' outer s, or in no orbital, as between the atoms. Most metals' empty p shells aren't projected on, so their neighbours' counts and shares take in part of that weight.", "The empty d shell of Sr is projected on for the shares, and not for the counts.", "The d shell of Sr is wide enough to take in part of the neighbours' states, so its weight in the filled states can be too high.", "The remaining notes are on the crystal's structure and ground state.", "r²SCAN+U can choose the wrong magnetic order, or give one to a crystal that really has none.", "A U can give moments to a compound with one d electron that really has none, as it does the metal SrVO₃, and VO₂, whose ions really pair.", "With a U, an order of the d orbitals can distort a crystal far more than it really does."], "caution": "The crystal's structure or ground state is in some doubt; see the notes after the results.", "structure": {"cell": {"a": 5.403, "c": 7.871}, "sites": [["Sr", "4a", 0, 0, 0.25], ["V", "4d", 0, 0.5, 0], ["O", "4b", 0, 0.5, 0.25], ["O", "8h", 0.2416, 0.7416, 0]], "relaxed_in": "r²SCAN+U (U = 1 eV on V)", "starting_structure": "a calculated one from the Open Quantum Materials Database"}, "values": {"filled_shells": {"V 3d": {"electrons_per_atom": 3.0, "centre_eV": -3.76, "lower_mark_eV": -5.9, "upper_mark_eV": -0.1}, "O 2p": {"electrons_per_atom": 5.1, "centre_eV": -3.62, "lower_mark_eV": -5.6, "upper_mark_eV": -1.7}}, "shares_within_0.3_eV_of_the_valence_band_top_percent": {"V 3d": 66, "O 2p": 31, "Sr 4d": 2, "the rest": 2}, "shares_within_0.3_eV_of_the_conduction_band_bottom_percent": {"V 3d": 84, "O 2p": 14, "Sr 4d": 1}, "shares_of_the_highest_filled_state_percent": {"V 3d": 62, "O 2p": 35, "Sr 4d": 2, "the rest": 1}, "shares_of_the_lowest_empty_state_percent": {"V 3d": 86, "O 2p": 13, "Sr 4d": 1}}, "ground_state": {"method": "r²SCAN+U", "program": "our DFT code", "energy_above_hull_meV_per_atom": 0, "magnetic_order": "antiferromagnetic"}, "notes_on_the_results": {"notes": ["The remaining notes are on the crystal's structure and ground state.", "The crystal's relaxation began in space group R-3c with 10 atoms in the primitive cell, and didn't keep that symmetry, though it ended within 0.03 Å of some that it had lacked.", "The electrons with a U may settle in several states, and this is the lowest that a search found in this cell."]}, "run_times": {"this_property": ["Our DFT code, r²SCAN+U single point with density of states, 2 runs (20 atoms, 245 k-points, 700-point k-mesh for the density of states, spin-polarised): 93 s to 1.8 min each on 16 vCPUs (AMD EPYC).", "Of these, the runs added for the analysis of the shells (methods run: r²SCAN+U) used 29 vCPU-minutes.", "Of these, the runs added for the analysis of the band edges (methods run: r²SCAN+U) used 25 vCPU-minutes.", "A calculation may also rest on runs that weren't added for it."]}}